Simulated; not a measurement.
{"formula": "C14H24Cl12MnN8Nb6", "space_group": "Fm-3m", "property": "electric field gradients and quadrupole couplings", "method": {"name": "r²SCAN+rVV10", "program": "dft", "known_error": "In our tests on 74 crystals, none a known magnet or with a U, 83 quadrupole couplings lay typically 10% from the measured ones, but small ones can be far off, and in four salts with nearly degenerate d orbitals Fe's Mössbauer splittings were mostly 1.6 to 3 times too large."}, "notes": ["The gradients are for atoms at rest. Vzz is the tensor's principal value of largest size. A coupling is the size of eQVzz/h, for the isotope's tabulated quadrupole moment Q (Stone, IAEA, INDC(NDS)-0833, 2021). A site's number counts its element's sites in the structure's order.", "The gradients are those of the magnetic state, whose order, uneven filling of the orbitals or slight distortion can give a site a gradient or an asymmetry that the structure's symmetry forbids. Where it makes a site's atoms differ, the largest is given. An NQR line leaves out the hyperfine field of that order, which would split it.", "Our tests had no ²H, and no ¹⁴N in a molecule. Where water or a CH₃, NH₃ or NH₄ group turns, a measured coupling is an average, and can be far smaller.", "The remaining notes are on the crystal's structure and ground state.", "Without a U, the gap in r²SCAN+rVV10 of a compound with moments on an open d shell can be several times too narrow.", "r²SCAN+rVV10 can choose the wrong magnetic order, or give one to a crystal that really has none."], "caution": "The crystal's structure or ground state is in some doubt; see the notes after the results.", "values": {"sites": {"Mn": {"Vzz_1e21_V_per_m2": 0.0}, "Nb": {"Vzz_1e21_V_per_m2": -21.9, "asymmetry": 0.0, "isotope": "93Nb", "quadrupole_coupling_size_MHz": 169, "highest_NQR_line_MHz": 28.2}, "C1": {"Vzz_1e21_V_per_m2": -6.07, "asymmetry": 0.0}, "C2": {"Vzz_1e21_V_per_m2": 4.18, "asymmetry": 0.0}, "N1": {"Vzz_1e21_V_per_m2": 0.0}, "N2": {"Vzz_1e21_V_per_m2": -7.43, "asymmetry": 0.0, "isotope": "14N", "quadrupole_coupling_size_MHz": 3.67, "highest_NQR_line_MHz": 2.75}, "H": {"Vzz_1e21_V_per_m2": 2.73, "asymmetry": 0.09, "isotope": "2H", "quadrupole_coupling_size_MHz": 0.189, "highest_NQR_line_MHz": 0.146}, "Cl": {"Vzz_1e21_V_per_m2": -8.0, "asymmetry": 0.49, "Vzz_axis": "along ⟨100⟩", "isotope": "35Cl", "quadrupole_coupling_size_MHz": 15.8, "highest_NQR_line_MHz": 8.21}}}, "structure": {"cell": {"a": 15.365}, "sites": [["Mn", "4a", 0, 0, 0], ["Nb", "24e", 0.3654, 0, 0], ["C", "24e", 0.219, 0, 0], ["C", "32f", 0.1938, 0.1938, 0.1938], ["N", "8c", 0.25, 0.25, 0.25], ["N", "24e", 0.1435, 0, 0], ["H", "96k", 0.1533, 0.1533, 0.2355], ["Cl", "48i", 0.5, 0.1593, 0.1593]], "relaxed_in": "r²SCAN+rVV10", "starting_structure": "a measured one from the Crystallography Open Database"}, "ground_state": {"method": "r²SCAN+rVV10", "program": "dft", "energy_above_hull_meV_per_atom": 258, "magnetic_order": "ferromagnetic", "kind_of_order_is_decided_in_this_method": false}, "notes_on_the_results": {"notes": ["By Löwdin's projections, Cl's p orbital along the axis of Vzz holds 1.88 electrons, and the two across it 1.73 each on average. These counts move charge from anions to cations, so they compare only between sites with like neighbours, and to about 0.03 electron. In our tests an imbalance of under 0.2 electron followed the gradient poorly.", "The remaining notes are on the crystal's structure and ground state.", "The magnetic order is undecided, since the lowest states are too close to rank with confidence. The spins lie 10.9 Å or more apart and hardly couple, so they would be paramagnetic at all but the lowest temperatures."]}, "run_times": {"this_property": ["r²SCAN+rVV10 single point with electric field gradients (65 atoms, 4×4×4 k-mesh, spin-polarised): 56 s on 16 vCPUs (AMD EPYC).", "r²SCAN+rVV10 single point (65 atoms, 4×4×4 k-mesh, spin-polarised): 70 s on 16 vCPUs (AMD EPYC).", "Together these used 34 vCPU-minutes."]}}